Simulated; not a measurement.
{"formula": "TiPdIn", "space_group": "Cmcm", "property": "plasma frequency and Fermi velocity", "method": {"name": "r²SCAN", "program": "The DFT code and BoltzTraP2 26.3.1", "known_error": "In our tests on 28 metals, its plasma frequencies missed the measured ones by 13% in the median and were mostly too high, most of all in the magnets Fe and FeSn, at 1.7 and 2.6 times the measured."}, "notes": ["BoltzTraP2 interpolated the bands from 448 irreducible k-points. The sums over the Fermi surface are at 300 K, without spin–orbit coupling. The plasma frequency is Drude's, unscreened. All electrons are taken to have one mean free path λ, which isn't calculated. Correlations that make electrons heavier are left out.", "These are the figures of the magnetic order that is given, and can change much with that order.", "The remaining notes are on the crystal's structure and ground state.", "r²SCAN can give a metal moments that are too large, or that the real one lacks, and can choose the wrong order."], "caution": "The crystal's structure or ground state is in some doubt; see the notes after the results.", "values": {"plasma_frequency_eV": 2.71, "rms_fermi_velocity_1e5_m_per_s": 2.99, "resistivity_times_mean_free_path_1e-16_ohm_m2": 21.7, "lowest_plasma_frequency_eV": 2.14, "highest_plasma_frequency_eV": 3.11, "resistivity_times_mean_free_path_along_best_axis_1e-16_ohm_m2": 18.1, "resistivity_times_mean_free_path_along_worst_axis_1e-16_ohm_m2": 30.1}, "structure": {"cell": {"a": 4.36, "b": 11.1, "c": 4.321}, "sites": [["Ti", "4c", 0, 0.0921, 0.25], ["Pd", "4c", 0, 0.7561, 0.25], ["In", "4c", 0, 0.406, 0.25]], "relaxed_in": "r²SCAN", "starting_structure": "a calculated one from the Alexandria database"}, "ground_state": {"method": "r²SCAN", "program": "dft", "energy_above_hull_meV_per_atom": 22, "magnetic_order": "antiferromagnetic", "kind_of_order_is_decided_in_this_method": false}, "notes_on_the_results": {"notes": ["The plasma frequency is 3.11 eV along c, 2.80 along a and 2.14 along b, with a root mean square of 2.71. On their own k-mesh, these sums have 0.55 states per eV and atom at the Fermi level.", "The resistivity times λ is 18.1 × 10⁻¹⁶ Ω m² along c, 20.2 along a and 30.1 along b, with a harmonic mean of 21.7.", "The remaining notes are on the crystal's structure and ground state.", "Another structure of this formula, one built by analogy with a form of TiPdGa, in space group P6_3/mmc, lies 12 meV per atom below the crystal.", "The magnetic order is undecided, since the lowest states are too close to rank with confidence."]}, "run_times": {"this_property": ["r²SCAN single point with band energies, 5 runs (12 atoms, 432 k-points, spin-polarised): from 13 s (bands at 180 k-points) to 75 s (bands at 448 k-points) on 16 vCPUs, summing to 2.6 min.", "BoltzTraP2, band interpolation and Boltzmann transport, 3 runs (12 atoms): from 3 s (14 bands, 72 irreducible k-points) to 4 s (18 bands, 448 irreducible k-points) on 4 vCPUs (AMD EPYC), summing to 10 s.", "Together these used 43 vCPU-minutes."]}}